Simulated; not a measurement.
{"formula": "FeRh2", "space_group": "P-3m1", "property": "Bader charges", "method": {"name": "r²SCAN, with Bader's analysis of the density", "program": "our DFT code", "known_error": "In our tests on over 100 crystals, our DFT code's and VASP's mean charges of an element differed by 0.01 e in the median, and by about 0.3 e at most, in perchlorates, where our DFT code's match a calculation with all the electrons."}, "notes": ["A Bader charge is not an oxidation state: in a salt it's usually smaller, and in an alloy it also counts how the atoms share the space.", "Our own script averages the atoms' charges, and gives any maximum of the density on a bond between two like atoms of a non-metal or metalloid to those atoms.", "Electrons between the atoms, as in an electride, count as an atom's unless the density has a maximum there.", "The remaining notes are on the crystal's structure and ground state.", "r²SCAN puts the magnetic metals Cr, Fe and Co too low in energy beside many of their compounds, so one that has been made can seem unstable, most of all where that element is among its competing phases.", "r²SCAN can give a metal moments that are too large, or that the real one lacks, and can choose the wrong order."], "caution": "The crystal's structure or ground state is in some doubt; see the notes after the results.", "structure": {"cell": {"a": 2.697, "c": 6.4}, "sites": [["Fe", "1a", 0, 0, 0], ["Rh", "2d", "1/3", "2/3", 0.3199]], "relaxed_in": "r²SCAN", "starting_structure": "a calculated one from the Alexandria database"}, "values": {"mean_charges_e": {"Fe": 0.55, "Rh": -0.27}, "mean_basin_volumes_Å3": {"Fe": 10.6, "Rh": 14.9}}, "ground_state": {"method": "r²SCAN", "program": "our DFT code", "energy_above_hull_meV_per_atom": 108, "magnetic_order": "antiferromagnetic"}, "notes_on_the_results": {"notes": ["The remaining notes are on the crystal's structure and ground state.", "Another structure of this formula, one from Alexandria in space group Cmmm, lies 48 meV per atom below the crystal."]}, "run_times": {"this_property": ["Our DFT code, r²SCAN single point with Bader charges (6 atoms, 1,296 k-points, spin-polarised): 34 s on 4 vCPUs (AMD EPYC)."]}}